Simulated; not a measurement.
{"formula": "Ba3CaSb2O9", "space_group": "C2/c", "property": "Seebeck coefficient against doping and temperature", "of": {"carriers": "holes"}, "method": {"name": "Boltzmann equation at a constant relaxation time, on r²SCAN's bands with spin–orbit coupling", "program": "The DFT code and BoltzTraP2 26.3.1", "known_error": "In our only tests with gaps over 1 eV in r²SCAN, on three oxides and TiCoSb, whose gaps reach 2.2 eV, it fell short of all 14 measured coefficients, typically by a third. Our checks add no k-points between the lines that a note describes, so a value can occasionally be off by several times what they show, above all where many bands cross near an edge, as in a supercell."}, "notes": ["Each mass is that of one parabolic band with as many holes and the same conductivity or Seebeck coefficient.", "The values without an axis are for grains of all orientations side by side. In so low a symmetry the axes are the conductivity's principal ones, which are found anew at each doping and temperature.", "While one sign of carrier conducts, the coefficient depends on how the relaxation time changes with energy, and not on its length. The second set of values has scattering in proportion to the density of states, which in doped crystals missed measurements by more, nearly always falling short, and sometimes had the wrong sign.", "Doping only moves the Fermi level in the static crystal's bands, which is crude at 10²¹ per cm³. Phonon drag and polarons are left out, and whether the crystal can be so doped or so heated isn't calculated.", "The remaining notes are on the crystal's structure and ground state.", "The gap in r²SCAN is typically 20 to 30% too narrow, by our tests."], "caution": "Some of these results are doubtful; see the notes after them.", "structure": {"cell": {"a": 6.023, "b": 10.402, "c": 14.898, "beta": 92.04}, "sites": [["Ba", "4e", 0, 0.0066, 0.25], ["Ba", "8f", 0.0094, 0.3331, 0.5917], ["Ca", "4a", 0, 0, 0], ["Sb", "8f", 0.0201, 0.3339, 0.1544], ["O", "4e", 0, 0.4803, 0.25], ["O", "8f", 0.0448, 0.1729, 0.0914], ["O", "8f", 0.1939, 0.4111, 0.4285], ["O", "8f", 0.2165, 0.2624, 0.2632], ["O", "8f", 0.2217, 0.0888, 0.8964]], "relaxed_in": "r²SCAN", "starting_structure": "a measured one from the Crystallography Open Database"}, "values": {"net_doping_per_cm3": [1e+18, 1e+19, 1e+20, 1e+21], "seebeck_coefficient_microvolt_per_K": {"300 K": [743, 545, 349, 164], "600 K": [820, 621, 423, 228], "900 K": [870, 671, 473, 278]}, "seebeck_coefficient_with_scattering_by_density_of_states_microvolt_per_K": {"300 K": [646, 448, 254, 95], "600 K": [768, 570, 373, 188], "900 K": [832, 634, 436, 245]}, "seebeck_coefficient_by_axis_microvolt_per_K": {"best conducting": {"300 K": [742, 544, 348, 159], "600 K": [807, 609, 410, 213], "900 K": [853, 654, 456, 260]}, "second": {"300 K": [761, 563, 367, 182], "600 K": [829, 630, 432, 235], "900 K": [874, 675, 477, 280]}, "third": {"300 K": [709, 511, 316, null], "600 K": [null, null, null, null], "900 K": [null, null, null, null]}}, "conductivity_over_relaxation_time_1e18_per_ohm_m_s": {"300 K": [0.0041, 0.041, 0.4, 3.4], "600 K": [0.0026, 0.026, 0.26, 2.4], "900 K": [0.0021, 0.021, 0.21, 2.0]}, "conductivity_over_relaxation_time_by_axis_1e18_per_ohm_m_s": {"best conducting": {"300 K": [0.0066, 0.066, 0.65, 5.6], "600 K": [0.004, 0.04, 0.4, 3.6], "900 K": [0.003, 0.03, 0.3, 2.8]}, "second": {"300 K": [0.0037, 0.037, 0.36, 3.3], "600 K": [0.0026, 0.026, 0.26, 2.5], "900 K": [0.0022, 0.022, 0.22, 2.1]}, "third": {"300 K": [0.0019, 0.019, 0.18, null], "600 K": [null, null, null, null], "900 K": [null, null, null, null]}}, "fermi_level_below_the_valence_band_top_eV": {"300 K": [-0.16, -0.1, -0.04, 0.03], "600 K": [-0.38, -0.26, -0.14, -0.02], "900 K": [-0.62, -0.45, -0.27, -0.08]}, "conductivity_mass_in_electron_masses": {"300 K": [6.9, 6.9, 7.1, 8.3], "600 K": [11, 11, 11, 12], "900 K": [13, 13, 13, 14]}, "seebeck_mass_in_electron_masses": {"300 K": [6.9, 6.9, 7.0, 7.0], "600 K": [6.2, 6.2, 6.2, 6.1], "900 K": [6.1, 6.1, 6.1, 6.1]}, "highest_power_factor_over_relaxation_time_1e10_W_per_m_K2_s": {"300 K": 9.3, "600 K": 12, "900 K": 16}, "doping_at_that_power_factor_per_cm3": {"300 K": 9e+20, "600 K": 1e+21, "900 K": 1e+21}, "seebeck_coefficient_at_that_power_factor_microvolt_per_K": {"300 K": 176, "600 K": 228, "900 K": 278}, "gap_of_these_bands_eV": 4.25}, "ground_state": {"method": "r²SCAN", "program": "dft", "energy_above_hull_meV_per_atom": 0, "magnetic_order": "none"}, "notes_on_the_results": {"notes": ["The holes are so heavy that they may hop rather than move in bands, which the calculation assumes.", "The bands have a gap of 4.25 eV, against a gap of 4.25 eV without spin–orbit coupling.", "The sums count the calculated bands' states within 1.2 eV of the band edges, with BoltzTraP2's limit on the Fermi function's argument (fd._FD_XMAX) set to 60. For the second set, our script finds the mean squared velocity at each energy in bins of 0.005 meV, on up to eight randomly shifted k-meshes.", "BoltzTraP2 interpolated the bands from 561 k-points that symmetry leaves distinct, and misses further points near the edges by about 1 meV. The crystal's lattice planes lie up to 14.9 Å apart, so each k-point near a band edge was put on a line of 16 across the zone, at right angles to those planes. As a check, the sums were repeated with lines of half as many, and with a Fourier series that is smoother from one line to the next, each time with other random shifts. That changes the given tables of Seebeck coefficients and conductivities by 4% or less, with a coefficient's size taken as at least 86 μV/K and at most 500. Any that it changes by over 5%, or doesn't give, is null, as is an axis's coefficient wherever its conductivity is. So is any mass or power factor that rests on one, or itself changes by over 10%, or whose best doping isn't settled.", "The highest power factor is sought among the dopings of 10¹⁷ to 10²¹ per cm³ that give the coefficient the carriers' own sign, and leave the Fermi level within 0.5 eV of the gap. At 600 and 900 K it is still rising at one of those limits."]}, "run_times": {"this_property": ["r²SCAN+SOC single point with band energies, 3 runs (30 atoms, 24 k-points): from 45 s (bands at 32 k-points) to 76 s (bands at 64 k-points) on 16 vCPUs (AMD EPYC), summing to 3.0 min.", "r²SCAN+SOC single point with band energies, 3 runs (30 atoms, 24 k-points, bands at 148 k-points): 3.4 to 7.4 min each on 16 vCPUs (Intel Xeon), summing to 17 min.", "BoltzTraP2, band interpolation and Boltzmann transport, 3 runs (30 atoms, 30 bands): from 37 s (285 irreducible k-points) to 66 s (561 irreducible k-points) on 4 vCPUs (AMD EPYC), summing to 2.4 min.", "Together these used 5.6 vCPU-hours."]}}